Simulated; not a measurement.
{"formula": "BiO(IO3)", "space_group": "Pca2_1", "property": "relaxed structure and ground state", "method": {"name": "r²SCAN", "program": "VASP 6.6.1", "in_general": "The crystal is relaxed with density functional theory in VASP, a plane-wave PAW code, using r²SCAN, a meta-GGA functional, with spin. DFT starts from a learned potential's guess (PET-MAD or PET-OMat) where that lies near the starting structure, and from the starting structure too where the guess goes far. A few collinear magnetic orders are tried wherever a moment survives, and the relaxation keeps the starting symmetry unless such an order lowers it. All this is at 0 K, for perfectly ordered crystals, without zero-point energy, spin–orbit coupling, a Hubbard U or long-range dispersion forces. VASP gives the energies, forces and stresses, and our own optimiser moves the atoms and the cell, with the stress corrected for the finite cutoff.", "caveats": ["Spin–orbit coupling, which is left out, may narrow this gap. In our tests on 266 insulators with bismuth, pooled over methods from PBE and r²SCAN to hybrids and G₀W₀, it took 0.45 eV off the gap in the median, and up to 1.7."]}, "structure": {"cell": {"a": 5.661, "b": 11.112, "c": 5.739}, "sites": [["Bi", "4a", 0.0194, 0.1094, 0], ["I", "4a", 0.0031, 0.3663, 0.4747], ["O", "4a", 0.1211, 0.22, 0.3811], ["O", "4a", 0.1523, 0.7033, 0.2188], ["O", "4a", 0.2378, 0.0019, 0.7332], ["O", "4a", 0.2465, 0.4306, 0.1298]], "relaxed_in": "r²SCAN", "starting_structure": "a measured one from the Crystallography Open Database", "before_relaxation": {"space_group": "Pca2_1", "cell": {"a": 5.658, "b": 11.039, "c": 5.748}, "sites": [["Bi", "4a", 0.0209, 0.1104, 0], ["I", "4a", 0.0023, 0.3671, 0.4755], ["O", "4a", 0.1206, 0.2196, 0.3801], ["O", "4a", 0.152, 0.7021, 0.2179], ["O", "4a", 0.2336, 0.0032, 0.7279], ["O", "4a", 0.2474, 0.4328, 0.1276]]}}, "values": {"volume_Å3_per_atom": 15.04, "density_g_per_cm3": 7.36, "formation_energy_eV_per_atom": -0.814, "cohesive_energy_eV_per_atom": 3.27, "band_gap_eV": 2.9, "least_direct_gap_eV": 3.15, "magnetic_order": "none"}, "measured": ["Measured at an unlisted temperature: a = 5.658 Å, b = 11.039 Å and c = 5.748 Å (Nguyen et al., Journal of the American Chemical Society, 2011; COD 4106584). The relaxed volume is 0.6% larger. In the measured cell, the relaxed fractional coordinates put every atom within 0.04 Å of its measured place."], "notes_on_the_results": {"notes": ["Relaxed BiO(IO₃): space group Pca2_1, 24 atoms in the primitive cell, 15.04 Å³ per atom, 7.36 g/cm³", "Neighbours: Bi has 7 O at 2.26 to 2.81 Å [1 more O at 3.20 Å]. I has 3 O (1 at 1.82, 1 at 1.83 and 1 at 1.84 Å) [IO₃ trigonal pyramid]. O1 has 1 I at 1.84 Å and 2 Bi at 2.47 and 2.57 Å. O2 has 1 I at 1.83 Å and 1 Bi at 2.81 Å (I–O–Bi 126°). O3 has 4 Bi at 2.26 to 2.53 Å. O4 has 1 I at 1.82 Å. The shortest Bi–Bi distance is 3.73 Å.", "The strongest bonds, judged by their lengths, form layers, and the shortest contact between those is I–O at 2.81 Å.", "Formation energy: −0.814 eV per atom, from rhombohedral Bi (space group R-3m), solid I₂ (space group Cmce) and O₂ molecules.", "Magnetism: no moments survive from a start with parallel spins.", "Band gap (r²SCAN): 2.90 eV, indirect, from a point near k = (0.44, 0.46, 0) to the zone-boundary point k = (0, 0.5, 0). The least direct gap is 3.15 eV, at a point near k = (0.06, 0.5, 0). Spin–orbit coupling, which is left out, may narrow this gap. In our tests on 266 insulators with bismuth, pooled over methods from PBE and r²SCAN to hybrids and G₀W₀, it took 0.45 eV off the gap in the median, and up to 1.7. Here k is in the reciprocal axes of the conventional cell."]}, "run_times": {"this_calculation": ["VASP, r²SCAN single point (24 atoms, 18 k-points, spin-polarised, light settings): 12 min on 4 vCPUs (AMD EPYC).", "The learned potential PET-OMat, finite-difference Hessian to precondition DFT's relaxation, 2 runs (24 atoms): 12 to 13 s each on 4 vCPUs (AMD EPYC).", "VASP, r²SCAN relaxation, 2 runs (24 atoms): 9.8 min (18 k-points, 5 steps) and 14 min (64 k-points, 3 steps) on 16 vCPUs (AMD EPYC).", "VASP, r²SCAN single point with band energies (24 atoms, 24 k-points, bands at 152 k-points): 14 min on 16 vCPUs (Intel Xeon).", "Together these used 11 vCPU-hours."]}}